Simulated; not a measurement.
{"material": "amorphous Ga₀.₇Hf₀.₃O₁.₆₅ on Si₃Ge", "family": "amorphous insulators on silicon, germanium and other cubic channels", "design": {"channel": "Si3Ge", "host": "Ga", "guest": "Hf", "share": 0.3, "nitrogen": 0}, "what": "one cell of amorphous Ga₀.₇Hf₀.₃O₁.₆₅", "formula": "Ga30Hf13O71", "method": "Quenched from the melt with the learned potential PET-MAD, which also gave the vibrations, and relaxed with its cell in r²SCAN (our DFT code). The gap with vibrations is from one snapshot, so its difference from the gap at rest is noisy. A gap is at Γ. It passes over one filled level for every 20 anions, and up to as many empty ones that are spread over fewer than ten atoms. The optical permittivity is from r²SCAN in VASP.", "check_against_measurements": {"summary": "This method failed its check, against internal photoemission from one group on 12 channels and photoemission from seven groups on silicon. Between channels, a change in the insulator's conduction edge over the channel's valence edge was 0.68 eV off (root mean square), where 0.5 was allowed and predicting no change gives 0.70. A change of insulator was 0.69 eV off for electrons, against 0.64, and 0.87 for holes, against 0.92. Without silica, both were about twice as far off as predicting no change. Against internal photoemission, the conduction edges of insulators other than silica lay 0.5 eV too low on silicon, on average, and 0.5 eV too high on germanium. Barriers for holes were 0.7 eV too high on average, and Al₂O₃'s and HfO₂'s on silicon 0.9 to 2.3 eV too high. Nine of the alloy channels weren't compared, SiGe among them. The channel's gap, which the barrier for electrons subtracts, is unchecked, as are the density, the permittivity and the bonds.", "properties": {}}, "caveats": ["By our own rule, a cell is partly crystallised if its cations' strongest Bragg peak is over half a perfect crystal's. Glassy ones have 0.15 to 0.4 of it, and some lie between.", "The hybrid's gaps of these glasses can miss those of real films by about 2 eV either way. Silica's is 9.9 eV against a measured 8.9 (Afanas'ev and Stesmans, 2000)."], "quench_ps": 14.7, "partly_crystallised": false, "density_g_cm3": 6.482, "optical_permittivity_zz": 3.665, "gap_ev": {"r2scan": 3.303, "hse06": 4.412, "dielectric_dependent_pbe0": 5.379, "dielectric_dependent_pbe0_with_vibrations": 5.119}, "cations": {"Ga": {"anions_around": 4.5, "median_bond_angstrom": 1.886}, "Hf": {"anions_around": 6.538, "median_bond_angstrom": 2.118}}, "largest_force_left_ev_angstrom": 0.042, "structure_from_learned_potential": {"lattice_angstrom": [[11.273, 0.0, 0.0], [0.0, 11.273, 0.0], [0.0, 0.0, 11.273]], "sites_fractional": [["Ga", 0.8852, 0.518, 0.4716], ["O", 0.4799, 0.4729, 0.1322], ["O", 0.9411, 0.243, 0.2552], ["O", 0.7521, 0.5851, 0.4042], ["O", 0.4813, 0.7212, 0.0558], ["O", 0.3681, 0.6861, 0.2826], ["Ga", 0.5861, 0.7115, 0.7595], ["Ga", 0.3386, 0.2225, 0.7023], ["O", 0.236, 0.5953, 0.4568], ["Hf", 0.9901, 0.8092, 0.3787], ["O", 0.0004, 0.6368, 0.0634], ["O", 0.2803, 0.6344, 0.004], ["Hf", 0.1914, 0.9928, 0.0664], ["Hf", 0.7708, 0.9943, 0.5227], ["O", 0.8843, 0.7675, 0.2447], ["O", 0.3996, 0.1341, 0.8298], ["O", 0.4912, 0.3042, 0.7043], ["Hf", 0.2685, 0.8375, 0.3124], ["O", 0.2946, 0.323, 0.0119], ["O", 0.1757, 0.8355, 0.4757], ["Ga", 0.4008, 0.6076, 0.4367], ["Ga", 0.4842, 0.3757, 0.2617], ["O", 0.3694, 0.2573, 0.2453], ["O", 0.4442, 0.4536, 0.3939], ["Ga", 0.733, 0.2803, 0.3906], ["Ga", 0.3838, 0.7578, 0.9315], ["O", 0.9442, 0.5147, 0.2979], ["O", 0.5818, 0.13, 0.2255], ["O", 0.1299, 0.4796, 0.8765], ["O", 0.5512, 0.3107, 0.9673], ["O", 0.4847, 0.7389, 0.4749], ["O", 0.8577, 0.3543, 0.4792], ["O", 0.3571, 0.9826, 0.307], ["O", 0.8708, 0.4938, 0.9015], ["Ga", 0.9316, 0.2627, 0.0982], ["Ga", 0.3511, 0.5747, 0.7146], ["O", 0.0151, 0.6416, 0.466], ["O", 0.4479, 0.53, 0.5963], ["O", 0.6116, 0.2917, 0.5056], ["Ga", 0.4741, 0.3763, 0.5395], ["Ga", 0.5548, 0.4137, 0.8292], ["O", 0.8102, 0.9219, 0.6893], ["Hf", 0.2054, 0.3094, 0.1707], ["O", 0.7403, 0.5012, 0.0877], ["O", 0.1637, 0.0726, 0.905], ["O", 0.1346, 0.1375, 0.1662], ["Ga", 0.611, 0.7798, 0.1266], ["Ga", 0.6574, 0.3609, 0.0923], ["O", 0.0459, 0.878, 0.0454], ["O", 0.3634, 0.0873, 0.07], ["Ga", 0.947, 0.2586, 0.5951], ["Ga", 0.7975, 0.1393, 0.9355], ["Ga", 0.276, 0.4736, 0.9497], ["Hf", 0.6545, 0.7425, 0.4405], ["O", 0.0845, 0.361, 0.5614], ["Ga", 0.1161, 0.422, 0.7171], ["O", 0.8812, 0.5572, 0.6389], ["O", 0.1895, 0.5777, 0.6835], ["Ga", 0.125, 0.7338, 0.0975], ["Ga", 0.0699, 0.1831, 0.8251], ["Ga", 0.7581, 0.6092, 0.9406], ["O", 0.8226, 0.9752, 0.9422], ["Ga", 0.1404, 0.6904, 0.5681], ["O", 0.877, 0.0084, 0.2007], ["O", 0.1198, 0.7101, 0.2665], ["O", 0.2929, 0.8888, 0.9178], ["O", 0.1242, 0.1269, 0.4525], ["O", 0.638, 0.6928, 0.2612], ["O", 0.6703, 0.9162, 0.3889], ["O", 0.7593, 0.7202, 0.0627], ["O", 0.651, 0.3544, 0.2621], ["O", 0.6208, 0.5704, 0.8504], ["O", 0.2572, 0.8359, 0.1301], ["O", 0.8125, 0.1646, 0.6052], ["O", 0.9597, 0.9797, 0.4585], ["O", 0.7711, 0.2435, 0.0598], ["Ga", 0.4144, 0.2127, 0.975], ["O", 0.6815, 0.9219, 0.1315], ["Hf", 0.1068, 0.989, 0.5814], ["Hf", 0.1229, 0.5376, 0.3245], ["Hf", 0.6484, 0.1981, 0.666], ["O", 0.7787, 0.1222, 0.3796], ["O", 0.8187, 0.7221, 0.8331], ["O", 0.1982, 0.2814, 0.7668], ["Hf", 0.7995, 0.6055, 0.2249], ["O", 0.0274, 0.1169, 0.6789], ["O", 0.6776, 0.7168, 0.6268], ["O", 0.0428, 0.8128, 0.6498], ["O", 0.1626, 0.3562, 0.3383], ["O", 0.6179, 0.0416, 0.5997], ["O", 0.3371, 0.2725, 0.5445], ["O", 0.0488, 0.3735, 0.0814], ["Ga", 0.7122, 0.9428, 0.819], ["Ga", 0.3835, 0.6035, 0.1445], ["O", 0.8357, 0.802, 0.4895], ["O", 0.4159, 0.7115, 0.7753], ["Hf", 0.0033, 0.0884, 0.3067], ["O", 0.5905, 0.8458, 0.8515], ["Ga", 0.8379, 0.4451, 0.7507], ["O", 0.9544, 0.1908, 0.9432], ["Ga", 0.1922, 0.2739, 0.473], ["Ga", 0.292, 0.0091, 0.8161], ["Hf", 0.8662, 0.8749, 0.0835], ["Ga", 0.0108, 0.5001, 0.9833], ["O", 0.6819, 0.1116, 0.827], ["O", 0.3905, 0.469, 0.8343], ["O", 0.0999, 0.9325, 0.2799], ["O", 0.2613, 0.0366, 0.6605], ["Ga", 0.6988, 0.0249, 0.2609], ["O", 0.2303, 0.4975, 0.1806], ["O", 0.9644, 0.3393, 0.7438], ["Hf", 0.8639, 0.7477, 0.6693], ["Ga", 0.4281, 0.0991, 0.2254], ["O", 0.7022, 0.3597, 0.7577]]}, "structure_after_r2scan": {"lattice_angstrom": [[11.043, 0.076, 0.001], [0.076, 10.991, 0.11], [0.001, 0.11, 11.711]], "sites_fractional": [["Ga", 0.8785, 0.528, 0.4824], ["O", 0.4926, 0.4454, 0.1431], ["O", 0.9447, 0.2407, 0.2377], ["O", 0.7413, 0.589, 0.4138], ["O", 0.4858, 0.7141, 0.0599], ["O", 0.3714, 0.6674, 0.2725], ["Ga", 0.5873, 0.7197, 0.7611], ["Ga", 0.3404, 0.2068, 0.6977], ["O", 0.2333, 0.5847, 0.4496], ["Hf", 0.9826, 0.8104, 0.3762], ["O", 0.0036, 0.6492, 0.0525], ["O", 0.3027, 0.6087, 0.9976], ["Hf", 0.1987, 0.9915, 0.0607], ["Hf", 0.771, 0.0002, 0.5232], ["O", 0.8757, 0.7598, 0.2491], ["O", 0.4019, 0.1254, 0.8311], ["O", 0.492, 0.2966, 0.6982], ["Hf", 0.2787, 0.8238, 0.3169], ["O", 0.2949, 0.3177, 0.0118], ["O", 0.1828, 0.8314, 0.4767], ["Ga", 0.4008, 0.5935, 0.4239], ["Ga", 0.5052, 0.3421, 0.2738], ["O", 0.3592, 0.2513, 0.2487], ["O", 0.4458, 0.4339, 0.3901], ["Ga", 0.7455, 0.2974, 0.3973], ["Ga", 0.3926, 0.7431, 0.9316], ["O", 0.9355, 0.5152, 0.297], ["O", 0.5744, 0.163, 0.2438], ["O", 0.1292, 0.4832, 0.866], ["O", 0.5501, 0.3116, 0.9576], ["O", 0.4608, 0.7455, 0.455], ["O", 0.8729, 0.3612, 0.4824], ["O", 0.3748, 0.9661, 0.2963], ["O", 0.8716, 0.5093, 0.8982], ["Ga", 0.9267, 0.2697, 0.0882], ["Ga", 0.3581, 0.5771, 0.703], ["O", 0.011, 0.6383, 0.4648], ["O", 0.4489, 0.5309, 0.5831], ["O", 0.6246, 0.3005, 0.5102], ["Ga", 0.4759, 0.3702, 0.5392], ["Ga", 0.5568, 0.4117, 0.823], ["O", 0.8107, 0.9305, 0.6902], ["Hf", 0.2037, 0.3109, 0.1688], ["O", 0.7393, 0.5101, 0.082], ["O", 0.1641, 0.067, 0.9031], ["O", 0.1429, 0.1297, 0.1649], ["Ga", 0.6011, 0.7914, 0.1364], ["Ga", 0.6446, 0.3747, 0.087], ["O", 0.0372, 0.8946, 0.064], ["O", 0.3762, 0.0807, 0.0679], ["Ga", 0.956, 0.26, 0.5977], ["Ga", 0.7891, 0.1452, 0.9354], ["Ga", 0.279, 0.4609, 0.9301], ["Hf", 0.6401, 0.7508, 0.4418], ["O", 0.096, 0.3594, 0.5633], ["Ga", 0.1231, 0.4212, 0.7131], ["O", 0.8768, 0.5636, 0.6435], ["O", 0.1935, 0.5771, 0.6743], ["Ga", 0.1123, 0.7448, 0.1152], ["Ga", 0.0687, 0.1817, 0.823], ["Ga", 0.7515, 0.622, 0.9451], ["O", 0.8146, 0.9763, 0.9553], ["Ga", 0.1419, 0.686, 0.56], ["O", 0.8719, 0.0047, 0.225], ["O", 0.1151, 0.708, 0.2726], ["O", 0.2945, 0.8773, 0.9243], ["O", 0.1312, 0.123, 0.4537], ["O", 0.6291, 0.701, 0.2678], ["O", 0.6645, 0.9269, 0.3921], ["O", 0.7491, 0.7343, 0.0649], ["O", 0.6795, 0.3806, 0.2698], ["O", 0.617, 0.5733, 0.8531], ["O", 0.2552, 0.8302, 0.1359], ["O", 0.8192, 0.1666, 0.6029], ["O", 0.9617, 0.9816, 0.4614], ["O", 0.7617, 0.249, 0.057], ["Ga", 0.4172, 0.2068, 0.9672], ["O", 0.6656, 0.9415, 0.1469], ["Hf", 0.11, 0.9847, 0.58], ["Hf", 0.1159, 0.5295, 0.3261], ["Hf", 0.6533, 0.1977, 0.6671], ["O", 0.7811, 0.1337, 0.3854], ["O", 0.7968, 0.7391, 0.8279], ["O", 0.2042, 0.2783, 0.7676], ["Hf", 0.782, 0.5939, 0.2345], ["O", 0.0342, 0.1142, 0.6797], ["O", 0.6634, 0.727, 0.623], ["O", 0.0409, 0.8093, 0.6439], ["O", 0.1501, 0.3439, 0.335], ["O", 0.6146, 0.0467, 0.5951], ["O", 0.3419, 0.261, 0.5439], ["O", 0.0481, 0.3802, 0.0732], ["Ga", 0.721, 0.933, 0.827], ["Ga", 0.3861, 0.5828, 0.1403], ["O", 0.8296, 0.8052, 0.4943], ["O", 0.4136, 0.7118, 0.774], ["Hf", 0.0133, 0.092, 0.3086], ["O", 0.5786, 0.8556, 0.8493], ["Ga", 0.8407, 0.451, 0.7574], ["O", 0.95, 0.1964, 0.9381], ["Ga", 0.1994, 0.2735, 0.4686], ["Ga", 0.2958, 0.9964, 0.8185], ["Hf", 0.856, 0.8828, 0.1008], ["Ga", 0.0157, 0.5111, 0.9759], ["O", 0.6857, 0.1103, 0.822], ["O", 0.3904, 0.4605, 0.8152], ["O", 0.1018, 0.9289, 0.2914], ["O", 0.268, 0.0295, 0.6669], ["Ga", 0.6983, 0.0427, 0.2721], ["O", 0.2287, 0.4954, 0.1874], ["O", 0.9686, 0.3415, 0.7404], ["Hf", 0.8584, 0.7544, 0.6665], ["Ga", 0.4251, 0.0974, 0.2203], ["O", 0.705, 0.3627, 0.7565]]}, "run_times": ["r²SCAN and HSE06 on the channel's crystal in our DFT code (8 atoms): 120 s on 16 vCPUs (Intel Xeon).", "melt, quench and vibrations of the glass with PET-MAD, 6 runs (114 atoms): 2,426 to 3,129 s each on 4 vCPUs (AMD EPYC).", "r²SCAN relaxation of the glass in our DFT code, 6 runs (114 atoms): 169 to 341 s each on 16 vCPUs (AMD EPYC, Intel Xeon).", "levels of the glass in our DFT code, once with HSE06 and twice with dielectric-dependent PBE0, 6 runs (114 atoms): 512 to 925 s each on 16 vCPUs (AMD EPYC, Intel Xeon).", "melt and quench of the insulator on the channel with PET-MAD, 10 runs (234 atoms): 522 to 1,609 s each on 16 vCPUs (AMD EPYC, Intel Xeon).", "r²SCAN relaxation of the stack in our DFT code, 10 runs (234 atoms): 173 to 796 s each on 16 vCPUs (AMD EPYC, Intel Xeon)."]}